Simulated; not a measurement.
{"formula": "La2MnPt3Si4", "space_group": "P-4m2", "property": "surface energy and work function", "of": {"face": "(1 0 0)", "terminations": ["LaMnPtSi2, with LaPt2Si2 at 2.12 Å beneath it as cut", "LaPt2Si2, with LaMnPtSi2 at 2.12 Å beneath it as cut"]}, "method": {"name": "r²SCAN on a slab", "program": "dft", "known_error": "In our r²SCAN tests on four faces of Fe and Ni, work functions were 0.25 to 1.0 eV too low, and Fe's mean surface energy matched measurement; other magnets' are untested."}, "notes": ["The slab was started in the crystal's magnetic order, and no other was tried at the face.", "The surface stress is rough: in our test on one face of a metal, it went from 0.8 to 1.9 N/m with the mesh and the thickness.", "The moments are sizes, for each element's outermost atoms, however deep those lie. Each is within a sphere whose radius is about 0.4 of its atom's shortest bond, so a change in that bond at the face changes the value by that alone.", "The cut breaks 13.9 La–Si (3.22 to 3.29 Å), 11.6 La–Pt (3.26 to 3.37 Å), 6.9 Pt–Si (2.44 to 2.55 Å), 4.6 Mn–Pt (3.00 Å), 2.3 La–Mn (3.36 Å) and 2.3 Mn–Si (2.53 Å) bonds per nm², for the two new faces together.", "The slab's two sides differ, so its energy and stress are their means, and any pair of numbers is in the order of the terminations.", "The slab is bare and stoichiometric. A learned potential (PET-OMat) chose its cut and starting positions, from which r²SCAN relaxed it, with its middle held. A reconstruction may have been missed, and no other thickness was tried.", "The values leave out spin–orbit coupling.", "The remaining notes are on the crystal's structure and ground state.", "r²SCAN can give a metal moments that are too large, or that the real one lacks, and can choose the wrong order."], "caution": "The crystal's structure or ground state is in some doubt; see the notes after the results.", "structure": {"cell": {"a": 4.238, "c": 10.215}, "sites": [["La", "2g", 0, 0.5, 0.2553], ["Mn", "1a", 0, 0, 0], ["Pt", "1b", 0.5, 0.5, 0], ["Pt", "2g", 0, 0.5, 0.6182], ["Si", "1c", 0.5, 0.5, 0.5], ["Si", "1d", 0, 0, 0.5], ["Si", "2g", 0, 0.5, 0.8627]], "relaxed_in": "r²SCAN", "starting_structure": "a calculated one from the Alexandria database", "slab": {"atoms": 60, "thickness_A": 12.7, "surface_cell": {"a": 8.46, "b": 11.06, "gamma": 112.5}}}, "values": {"mean_surface_energy_J_per_m2": 1.45, "work_function_eV": [3.99, 4.04], "mean_tensile_surface_stress_averaged_over_directions_N_per_m": 2.0, "outer_atoms_move_out_from_slab_middle_A": [{"La": -0.01, "Mn": -0.17, "Pt": -0.03, "Si": {"least": -0.14, "greatest": 0.16}}, {"La": -0.07, "Pt": {"least": -0.39, "greatest": 0.02}, "Si": {"least": -0.04, "greatest": 0.15}}], "moment_within_spheres_of_topmost_atoms_μB": [{"Mn": 3.84}, {"Mn": 3.51}], "their_moment_within_spheres_in_the_crystal_μB": [{"Mn": 3.63}, {"Mn": 3.63}]}, "ground_state": {"method": "r²SCAN", "program": "dft", "energy_above_hull_meV_per_atom": 0, "magnetic_order": "antiferromagnetic"}, "notes_on_the_results": {"notes": ["The remaining notes are on the crystal's structure and ground state.", "In its magnetic order, a distortion shifts atoms by up to 0.01 Å, which is averaged out in the structure that is given."]}, "run_times": {"this_property": ["The learned potential PET-OMat, first guess at the structure, which DFT may not use (20 atoms): 9 s on 4 vCPUs (AMD EPYC).", "The learned potential PET-OMat, screening and relaxations of candidate slabs, 4 runs: from 48 s (at most 96 atoms, 1 face) to 3.3 min (at most 96 atoms, 9 faces) on 16 vCPUs (AMD EPYC), summing to 6.8 min.", "r²SCAN relaxation in a fixed cell (80 atoms, 16 k-points, spin-polarised, cell with vacuum, 5 steps): 5.6 min on 32 vCPUs (AMD EPYC).", "r²SCAN relaxation in a fixed cell, 3 runs (spin-polarised, cell with vacuum): from 2.2 min (40 atoms, 45 k-points, 4 steps) to 5.8 min (60 atoms, 25 k-points, 6 steps) on 16 vCPUs (AMD EPYC), summing to 13 min.", "r²SCAN single point, 8 runs (spin-polarised): from 79 s (20 atoms, 637 k-points) to 8.4 min (80 atoms, 25 k-points, cell with vacuum) on 16 vCPUs (AMD EPYC), summing to 32 min.", "Together these used 17 vCPU-hours.", "These runs were for 4 cuts of its faces together."]}}